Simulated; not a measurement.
{"formula": "SiC", "crystal": "3C-SiC", "space_group": "F-43m", "property": "how much a point defect lowers the lattice thermal conductivity", "of": {"defect": "Zr on Si's site", "site": "4a (0, 0, 0)", "charge": 0, "unpaired_electrons": 0, "guest's_distance_from_that_site_in_r²SCAN_Å": 0.01, "masses_amu": {"Zr": 91.2, "Si": 28.1}, "1e20_per_cm3_as_percent_of_the_atoms": 0.1}, "series": ["Defects on Si's site in 3C-SiC, at a charge of 0, as scatterers of heat", "Zr on Si's site in 3C-SiC, at each charge, as a scatterer of heat", "Zr on Si's site in different crystals, at a charge of 0, as a scatterer of heat"], "method": {"programs": "VASP 6.6.1 for the forces, phono3py 4.13 for three-phonon scattering and the Boltzmann equation, FourPhonon 1.3 for four-phonon scattering, and our own scripts for the sum over the three lowest branches, isotope scattering (by Tamura's formula), relaxations, force constants and T-matrix", "steps": ["The defect's spin and starting structure were taken from a separate search of ours in VASP, among several structures. By that search's energies in r²SCAN, set against HSE06's band edges, this is its stable charge for Fermi levels from 0 to 2.23 eV above the valence-band top, in a gap of 2.23 eV.", "It was relaxed in r²SCAN in supercells of 64 and 216 sites, and from r²SCAN's structure in HSE06 and in PBEsol in 64, each at that method's own lattice constants. Since one k-point can distort a defect in the small supercell, r²SCAN relaxed it there with 4 symmetric ones, and the force that one alone then leaves was taken out of the other two methods' relaxations. Its distances and stretching constants are given for the large supercell in r²SCAN, and for the small one in the other two.", "In each of those, force constants were calculated for the guest and its first neighbours, and for any far-moved or spin-bearing atoms and their neighbours, by moves of ±0.02 Å, with symmetry used for equivalent atoms. In r²SCAN's small supercell that was done for the nearest 17 atoms, out to about the second neighbours, and every method takes the outer ones' part from there. HSE06 and PBEsol take the change from the small supercell to the large one from r²SCAN. Further out, to about 8 Å, the change in the force constants comes from the defect's strain and the pure crystal's third-order constants.", "Each phonon's rate of scattering is the T-matrix's, which holds to all orders for one defect in an endless crystal (after Mingo and others, 2010). It's averaged over the defect's orientations, multiplied by the concentration, and added to the phonon's other rates. A rate that is given for a frequency is a weighted mean over the phonons within about 12% of it, each scaled to it as the fourth power (or within about 20% and as the square, for the pure crystal's). So near a sharp resonance it can be far from the rate at that very frequency. Mass and bonds interfere, so their separate parts don't add up to the whole. A resonance here is a frequency at which one scattering channel's phase shift rises through an odd multiple of π/2, where that channel scatters as strongly as it can. It may be sharp or very broad, and is counted only if the shift goes on by at least 0.1π before it falls back. The shifts are found with the crystal's spectrum smoothed over about 0.2% of its highest frequency, so a resonance that needs a sharper feature of that spectrum, such as a flat band's edge, isn't counted. In 200 tests on coarser grids of frequencies and wavevectors, 96% gave the same result within 3%. In the others the lowest resonance moved by up to 60%, or was found on only one grid.", "The pure crystal was relaxed in each method, at 0 K and with no thermal expansion. HSE06's was relaxed in r²SCAN with the hybrid's change in the forces and stress added, as found in a supercell of 64 atoms.", "Its harmonic force constants come from moving each atom by ±0.02 Å, in r²SCAN in a supercell of 216 atoms. HSE06's and PBEsol's are those, plus the method's own difference from r²SCAN in 64 atoms. Each supercell has one k-point, away from Γ, and a cutoff of 420 eV. The dipoles' long-range part has VASP's Born charges in PBEsol, and the electronic permittivity in r²SCAN from our DFT code. It's multiplied by 1.02 in HSE06 and 0.92 in PBEsol, as fitted to their distant force constants.", "Its third- and fourth-order constants were fitted to the forces in small, randomly shaken supercells, in r²SCAN and in PBEsol. HSE06 has no fit of its own. It takes r²SCAN's, with the third order multiplied by 1.02, the ratio of the two methods' cubic forces in one shaken supercell.", "The conductivity is the lattice's alone, with three-phonon, four-phonon and natural isotope scattering, and is a mean over directions unless one is named. Relaxation times were summed over a mesh of 29,791 wavevectors, except in the three lowest branches, which our own script summed over 6,000 distinct ones that crowd towards Γ. There the three- and four-phonon rates are interpolated, with the three-phonon ones near Γ calculated on meshes two and four times as fine. For longer waves than were calculated, both are taken to fall as the square of the frequency. What the full solution of the Boltzmann equation adds to the relaxation times' result was taken from a mesh of 9,261 wavevectors, and the tunnelling between branches was added."], "known_error": "This method missed our pass mark against measurements at 300 K. For 11 impurities that give few free carriers, r²SCAN's added thermal resistivity is typically off by a factor of 1.6, either way, where the mark was 1.5. The worst three are off by 2.5 to 3, and the conductivity itself typically by 22%. Of 21 pairs of their samples that differ clearly, 15 are in the right order. A twelfth impurity gave no result. The change in the force constants is cut off beyond the nearest atoms, in every method alike. Against r²SCAN's own forces for a frozen sound wave, on ten dopants, that put the bonds' part of the scattering off by about 10% in the middle of the acoustic band, and by a typical factor of 1.5 (2.7 at worst) at the lowest frequencies tested, either way. Against published calculations of 12 defects, r²SCAN's added resistivity is within 40% for nine. For three shallow dopants it's about two to four times smaller than theirs, which we haven't explained."}, "results": {"r²SCAN": {"mean_conductivity_at_300_K_W_per_m_K": {"pure": 477, "1e17 per cm³": 473, "1e18 per cm³": 446, "1e19 per cm³": 351, "1e20 per cm³": 186, "1e21 per cm³": 58.1}, "defects_per_cm3_that_lower_it_by": {"a tenth": 1.8e+18, "half": 5e+19}, "with_1e20_defects_per_cm3": {"fall_at_300_K_percent": 61, "added_thermal_resistivity_at_300_K_m_K_per_kW": 3.3, "conductivity_at_300_K_with_part_of_the_scattering_W_per_m_K": {"the change of mass alone": 213, "the change of the bonds alone": 256}, "other_conductivities_W_per_m_K": {"at 200 K": {"pure": 921, "with_defects": 252}, "at 400 K": {"pure": 317, "with_defects": 150}, "at 600 K": {"pure": 190, "with_defects": 108}, "with boundaries that limit free paths to 20 nm, at 300 K": {"pure": 37.9, "with_defects": 30.3}, "with boundaries that limit free paths to 100 nm, at 300 K": {"pure": 115, "with_defects": 65.2}, "with boundaries that limit free paths to 1000 nm, at 300 K": {"pure": 282, "with_defects": 103}}, "below_which_half_of_the_heat_is_carried_by_relaxation_times_at_300_K": {"frequency_THz": {"pure": 5.7}, "free_path_nm": {"pure": 470}}, "mean_scattering_rates_of_phonons_at_300_K_per_ns": {"2 THz": {"by_the_defects": 0.83, "by_their_mass_alone": 0.4, "by_their_bonds_alone": 0.25, "in_the_pure_crystal": 1.9}, "3 THz": {"by_the_defects": 8.3, "by_their_mass_alone": 2.8, "by_their_bonds_alone": 1.4, "in_the_pure_crystal": 9.2}, "4 THz": {"by_the_defects": 120, "by_their_mass_alone": 15, "by_their_bonds_alone": 5.7, "in_the_pure_crystal": 8.1}, "6 THz": {"by_the_defects": 170, "by_their_mass_alone": 290, "by_their_bonds_alone": 74, "in_the_pure_crystal": 25}, "8 THz": {"by_the_defects": 98, "by_their_mass_alone": 100, "by_their_bonds_alone": 150, "in_the_pure_crystal": 28}, "12 THz": {"by_the_defects": 62, "by_their_mass_alone": 55, "by_their_bonds_alone": 32, "in_the_pure_crystal": 100}}}, "lowest_resonance": {"frequency_THz": 4.8}, "the_guest's_neighbours": [{"to": "4 C", "distance_Å": 2.11, "stretching_constant_eV_per_Å2": 13.9}], "Si's_neighbours_in_the_pure_crystal": [{"to": "4 C", "distance_Å": 1.89, "stretching_constant_eV_per_Å2": 10.0}], "principal_stiffnesses_against_moving_that_atom_alone_eV_per_Å2": {"Zr": [26.2, 26.2, 26.2], "Si in the pure crystal": [26.3, 26.3, 26.3]}}, "HSE06": {"mean_conductivity_at_300_K_W_per_m_K": {"pure": 517, "1e17 per cm³": 512, "1e18 per cm³": 479, "1e19 per cm³": 372, "1e20 per cm³": 193, "1e21 per cm³": 58.7}, "defects_per_cm3_that_lower_it_by": {"a tenth": 1.6e+18, "half": 4.4e+19}, "with_1e20_defects_per_cm3": {"fall_at_300_K_percent": 63, "added_thermal_resistivity_at_300_K_m_K_per_kW": 3.3, "conductivity_at_300_K_with_part_of_the_scattering_W_per_m_K": {"the change of mass alone": 222, "the change of the bonds alone": 263}, "other_conductivities_W_per_m_K": {"at 200 K": {"pure": 986, "with_defects": 256}, "at 400 K": {"pure": 344, "with_defects": 156}, "at 600 K": {"pure": 207, "with_defects": 114}, "with boundaries that limit free paths to 20 nm, at 300 K": {"pure": 39.1, "with_defects": 31.2}, "with boundaries that limit free paths to 100 nm, at 300 K": {"pure": 121, "with_defects": 68.0}, "with boundaries that limit free paths to 1000 nm, at 300 K": {"pure": 305, "with_defects": 108}}, "below_which_half_of_the_heat_is_carried_by_relaxation_times_at_300_K": {"frequency_THz": {"pure": 5.8}, "free_path_nm": {"pure": 510}}, "mean_scattering_rates_of_phonons_at_300_K_per_ns": {"2 THz": {"by_the_defects": 0.88, "by_their_mass_alone": 0.4, "by_their_bonds_alone": 0.28, "in_the_pure_crystal": 1.9}, "3 THz": {"by_the_defects": 9.2, "by_their_mass_alone": 2.8, "by_their_bonds_alone": 1.6, "in_the_pure_crystal": 8.5}, "4 THz": {"by_the_defects": 150, "by_their_mass_alone": 15, "by_their_bonds_alone": 6.5, "in_the_pure_crystal": 7.4}, "6 THz": {"by_the_defects": 160, "by_their_mass_alone": 280, "by_their_bonds_alone": 92, "in_the_pure_crystal": 22}, "8 THz": {"by_the_defects": 99, "by_their_mass_alone": 100, "by_their_bonds_alone": 150, "in_the_pure_crystal": 28}, "12 THz": {"by_the_defects": 62, "by_their_mass_alone": 55, "by_their_bonds_alone": 32, "in_the_pure_crystal": 91}}}, "lowest_resonance": {"frequency_THz": 4.7}, "the_guest's_neighbours": [{"to": "4 C", "distance_Å": 2.09, "stretching_constant_eV_per_Å2": 14.5}], "Si's_neighbours_in_the_pure_crystal": [{"to": "4 C", "distance_Å": 1.88, "stretching_constant_eV_per_Å2": 10.5}], "principal_stiffnesses_against_moving_that_atom_alone_eV_per_Å2": {"Zr": [26.5, 26.5, 26.5], "Si in the pure crystal": [27.0, 27.0, 27.0]}}, "PBEsol": {"mean_conductivity_at_300_K_W_per_m_K": {"pure": 463, "1e17 per cm³": 458, "1e18 per cm³": 429, "1e19 per cm³": 334, "1e20 per cm³": 175, "1e21 per cm³": 54.5}, "defects_per_cm3_that_lower_it_by": {"a tenth": 1.6e+18, "half": 4.6e+19}, "with_1e20_defects_per_cm3": {"fall_at_300_K_percent": 62, "added_thermal_resistivity_at_300_K_m_K_per_kW": 3.6, "conductivity_at_300_K_with_part_of_the_scattering_W_per_m_K": {"the change of mass alone": 202, "the change of the bonds alone": 242}, "other_conductivities_W_per_m_K": {"at 200 K": {"pure": 892, "with_defects": 238}, "at 400 K": {"pure": 306, "with_defects": 140}, "at 600 K": {"pure": 182, "with_defects": 101}, "with boundaries that limit free paths to 20 nm, at 300 K": {"pure": 37.5, "with_defects": 29.8}, "with boundaries that limit free paths to 100 nm, at 300 K": {"pure": 113, "with_defects": 64.1}, "with boundaries that limit free paths to 1000 nm, at 300 K": {"pure": 279, "with_defects": 101}}, "below_which_half_of_the_heat_is_carried_by_relaxation_times_at_300_K": {"frequency_THz": {"pure": 5.5}, "free_path_nm": {"pure": 510}}, "mean_scattering_rates_of_phonons_at_300_K_per_ns": {"2 THz": {"by_the_defects": 1.0, "by_their_mass_alone": 0.47, "by_their_bonds_alone": 0.31, "in_the_pure_crystal": 2.6}, "3 THz": {"by_the_defects": 11, "by_their_mass_alone": 3.4, "by_their_bonds_alone": 1.8, "in_the_pure_crystal": 8.7}, "4 THz": {"by_the_defects": 220, "by_their_mass_alone": 20, "by_their_bonds_alone": 7.4, "in_the_pure_crystal": 7.2}, "6 THz": {"by_the_defects": 130, "by_their_mass_alone": 280, "by_their_bonds_alone": 100, "in_the_pure_crystal": 25}, "8 THz": {"by_the_defects": 98, "by_their_mass_alone": 84, "by_their_bonds_alone": 120, "in_the_pure_crystal": 32}, "12 THz": {"by_the_defects": 65, "by_their_mass_alone": 56, "by_their_bonds_alone": 27, "in_the_pure_crystal": 100}}}, "lowest_resonance": {"frequency_THz": 4.5}, "the_guest's_neighbours": [{"to": "4 C", "distance_Å": 2.1, "stretching_constant_eV_per_Å2": 13.9}], "Si's_neighbours_in_the_pure_crystal": [{"to": "4 C", "distance_Å": 1.89, "stretching_constant_eV_per_Å2": 10.1}], "principal_stiffnesses_against_moving_that_atom_alone_eV_per_Å2": {"Zr": [25.1, 25.1, 25.1], "Si in the pure crystal": [25.2, 25.2, 25.2]}}}, "agreement": "At 300 K, 1e20 of these defects per cm³ lower the mean conductivity by 61% in r²SCAN, 63% in HSE06 and 62% in PBEsol. So the methods agree closely on the added resistivity, whose largest value is 1.09 times the smallest. Beside that of the Si that it replaces, the guest's mean stiffness is 1% lower in r²SCAN, 2% lower in HSE06 and the same in PBEsol. In every method the changes of mass and of the bonds scatter about equally. The lowest resonance is at 4.8 THz in r²SCAN, 4.7 THz in HSE06 and 4.5 THz in PBEsol.", "structure": {"host": {"cell_in_Å": {"r²SCAN": {"a": 4.354}, "HSE06": {"a": 4.344}, "PBEsol": {"a": 4.358}}, "sites_in_r²SCAN": [["Si", "4a", 0.0, 0.0, 0.0], ["C", "4c", 0.25, 0.25, 0.25]], "starting_structure": "a measured one from the Crystallography Open Database"}, "the_guest's_place_in_r²SCAN_as_fractions_of_the_cell": [0.001, 0.001, 0.999], "nearby_atoms_in_r²SCAN_in_Å_from_the_guest_with_x_along_a_and_y_in_the_plane_of_a_and_b": [["Zr", 0.0, 0.0, 0.0], ["C", 1.21, 1.21, 1.22], ["C", -1.22, -1.22, 1.22], ["C", -1.22, 1.21, -1.21], ["C", 1.21, -1.22, -1.21], ["Si", 2.21, 2.21, 0.02], ["Si", -0.02, 2.21, -2.21], ["Si", 2.21, -0.02, -2.21], ["Si", -2.21, -2.21, 0.02], ["Si", -2.22, 0.01, -2.21], ["Si", 2.21, 0.01, 2.22], ["Si", -0.02, -2.21, 2.21], ["Si", 2.21, -2.22, -0.01], ["Si", 0.01, -2.22, -2.21], ["Si", -2.22, 2.21, -0.01], ["Si", -2.21, -0.02, 2.21], ["Si", 0.01, 2.21, 2.22]]}, "notes": {"on all the methods": ["These values are for this defect alone, spread at random, with no clusters or precipitates. The higher concentrations may be far more than the crystal can dissolve.", "Spin–orbit coupling is left out.", "In r²SCAN, the added resistivity at 1e20 per cm³ changes by 6.1% without the finest mesh of wavevectors, by relaxation times, and by 2.5% if the second neighbours' own force constants come from the strain alone.", "In the small supercell, one k-point leaves a force of up to 0.28 eV/Å in r²SCAN on the structure that was relaxed with several. So the defect feels its periodic images strongly there, and the other methods' differences from r²SCAN are less sure.", "The pure crystal's own force constants and scattering rates were calculated once beforehand, in 93 core-hours, which the runs below leave out."]}, "run_times": ["r²SCAN relaxation in VASP, 2 runs (64 to 216 atoms): 231 to 706 s each on 32 vCPUs (AMD EPYC, Intel Xeon).", "r²SCAN relaxation in VASP (64 atoms): 40 s on 16 vCPUs (Intel Xeon).", "r²SCAN force constants in VASP (64 atoms): 368 s on 16 vCPUs (AMD EPYC).", "the change in the force constants, and the supercell's stability, 4 runs: 1 to 2 s each on 4 vCPUs (AMD EPYC).", "r²SCAN force constants in VASP, 2 runs (216 atoms): 765 to 822 s each on 32 vCPUs (AMD EPYC, Intel Xeon).", "the T-matrix, and the Boltzmann equation in phono3py, 3 runs: 296 to 308 s each on 16 vCPUs (Intel Xeon).", "the scattering's phase shifts, for any resonances, 3 runs: 95 to 102 s each on 16 vCPUs (AMD EPYC).", "HSE06 relaxation in VASP (64 atoms): 126 s on 16 vCPUs (AMD EPYC).", "HSE06 force constants in VASP (64 atoms): 540 s on 16 vCPUs (AMD EPYC).", "PBEsol relaxation in VASP (64 atoms): 49 s on 16 vCPUs (Intel Xeon).", "PBEsol force constants in VASP (64 atoms): 163 s on 16 vCPUs (AMD EPYC)."]}